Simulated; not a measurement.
{"formula": "CdGa2Se4", "space_group": "I-4", "property": "surface energy and band edges", "of": {"face": "(1 1 0)", "terminations": ["CdGaSe2, with Se at 1.90 Å beneath it as cut", "Se, with Ga at 0.14 Å beneath it as cut"]}, "method": {"name": "r²SCAN+rVV10 on a slab", "program": "dft"}, "notes": ["The cut breaks 4.6 Ga–Se (2.41 to 2.42 Å) and 2.3 Cd–Se (2.64 Å) bonds per nm², for the two new faces together.", "The slab's two sides differ, so its energy and stress are their means, and any pair of numbers is in the order of the terminations.", "The slab is bare and stoichiometric. A learned potential (PET-OMat) chose its cut.", "The remaining notes are on the crystal's structure and ground state.", "The gap in r²SCAN+rVV10 is typically 20 to 30% too narrow, by our tests."], "caution": "Some of these results are doubtful; see the notes after them.", "structure": {"cell": {"a": 5.764, "c": 10.745}, "sites": [["Cd", "2a", 0, 0, 0], ["Ga", "2b", 0, 0, 0.5], ["Ga", "2c", 0, 0.5, 0.25], ["Se", "8g", 0.2399, 0.2251, 0.3611]], "relaxed_in": "r²SCAN+rVV10", "starting_structure": "a measured one from the Crystallography Open Database", "slab": {"atoms": 42, "thickness_A": 24.5, "surface_cell": {"a": 6.74, "b": 6.74, "gamma": 105.6}}}, "values": {"mean_surface_energy_J_per_m2": null, "ionisation_energy_eV": null, "electron_affinity_eV": null}, "ground_state": {"method": "r²SCAN+rVV10", "program": "dft", "energy_above_hull_meV_per_atom": 0, "magnetic_order": "none"}, "notes_on_the_results": {"notes": ["As cut, the slab has an electric field inside, from a polar cut or from charge that passes between its sides, and it wasn't relaxed. Another termination of this face needn't have one. Such a field tilts a slab's levels, and makes its energy depend on its thickness. So its figures are unreliable, and none is given as a value.", "The remaining notes are on the crystal's structure and ground state.", "Only estimates put some other structures of this formula higher, so one may still be lower. They rest partly on a stored DFT result in the DFT code's r²SCAN+D4, shifted by a fit to the scale of the DFT code's r²SCAN+rVV10, and partly on a structure that a learned potential relaxed, and DFT didn't."], "on_the_method": {"known_error": "None applies, since it gives no value."}}, "run_times": {"this_property": ["The learned potential PET-OMat, first guess at the structure, which DFT may not use (7 atoms): 10 s on 4 vCPUs (Intel Xeon).", "The learned potential PET-OMat, screening and relaxations of candidate slabs, 6 runs (at most 128 atoms): from 60 s (1 face) to 3.5 min (13 faces) on 16 vCPUs, summing to 9.6 min.", "r²SCAN+rVV10 single point, 17 runs: from 10 s (7 atoms, 64 k-points) to 15 min (63 atoms, 8 k-points, cell with vacuum) on 4 vCPUs, summing to 35 min.", "r²SCAN+rVV10 single point, 19 runs: from 20 s (7 atoms, 1,296 k-points) to 7.9 min (84 atoms, 35 k-points, cell with vacuum) on 16 vCPUs, summing to 42 min.", "r²SCAN+rVV10 single point, 2 runs: 6 s (14 atoms, 660 k-points) and 18 s (126 atoms, 20 k-points, cell with vacuum) on one H100 GPU.", "r²SCAN+rVV10 relaxation in a fixed cell, 6 runs (cell with vacuum): from 60 s (63 atoms, 6 k-points, 7 steps) to 3.1 min (84 atoms, 4 k-points, 6 steps) on 16 vCPUs, summing to 9.5 min.", "r²SCAN+rVV10 single point with band energies, 3 runs (cell with vacuum): from 1.7 min (42 atoms, 8 k-points, bands at 18 k-points) to 9.5 min (84 atoms, 6 k-points, bands at 17 k-points) on 16 vCPUs, summing to 15 min.", "r²SCAN+rVV10 single point with band energies (7 atoms, 4×4×4 k-mesh, bands at 1 k-point): 5 s on 4 vCPUs (Intel Xeon 6975P-C).", "HSE06 single point (7 atoms, 4×4×4 k-mesh): 20 s on 16 vCPUs (AMD EPYC).", "HSE06 single point, 3 runs (cell with vacuum): from 2.1 min (28 atoms, 6 k-points) to 2.5 min (56 atoms, 2 k-points) on 16 vCPUs (Intel Xeon), summing to 6.9 min.", "Together these used 25 vCPU-hours and 24 s of an H100.", "These runs were for 9 cuts of its faces together."]}}